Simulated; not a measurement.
{"formula": "La4Bi2S9", "space_group": "Pnma", "property": "surface energy and band edges", "of": {"face": "(2 0 1)", "termination": "LaS, with S at 0.16 Å and La at 0.30 Å beneath it as cut"}, "method": {"name": "r²SCAN+rVV10 on a slab, with HSE06 for the band edges that are marked so", "program": "dft", "known_error": "In our tests on ten faces, ionisation energies were on average 0.4 eV off in HSE06 and 0.8 in r²SCAN, and up to 1.1 and 1.7 too low (MgO), and seven faces' affinities 0.3 and 0.4 eV off on average, and up to 0.9 and 1.2; the surface energy is untested."}, "notes": ["The band edges are the crystal's own, and leave out the face's states in the gap.", "The cut breaks 12.9 La–S (2.87 to 3.05 Å) and 3.9 Bi–S (2.83 to 3.03 Å) bonds per nm², for the two new faces together.", "The slab is bare and stoichiometric. A learned potential (PET-OMat) chose its cut and starting positions, from which r²SCAN+rVV10 relaxed it, with its middle held. A reconstruction may have been missed."], "caution": "Some of these results are doubtful; see the notes after them.", "structure": {"cell": {"a": 28.467, "b": 4.025, "c": 12.907}, "sites": [["La", "4c", 0.0509, 0.25, 0.2444], ["La", "4c", 0.1866, 0.25, 0.1124], ["La", "4c", 0.3075, 0.25, 0.9319], ["La", "4c", 0.3206, 0.25, 0.2674], ["Bi", "4c", 0.0606, 0.25, 0.5742], ["Bi", "4c", 0.4344, 0.25, 0.4445], ["S", "4c", 0.1341, 0.25, 0.9013], ["S", "4c", 0.1453, 0.25, 0.322], ["S", "4c", 0.1574, 0.25, 0.598], ["S", "4c", 0.2558, 0.25, 0.7358], ["S", "4c", 0.2687, 0.25, 0.469], ["S", "4c", 0.3881, 0.25, 0.6286], ["S", "4c", 0.4396, 0.25, 0.2115], ["S", "4c", 0.4602, 0.25, 0.9049], ["S", "4c", 0.4987, 0.25, 0.6119]], "relaxed_in": "r²SCAN+rVV10", "starting_structure": "a calculated one from the Materials Project", "slab": {"atoms": 180, "thickness_A": 28.7, "surface_cell": {"a": 4.03, "b": 38.43, "gamma": 90.0}}}, "values": {"surface_energy_J_per_m2": 0.83, "ionisation_energy_eV": 5.73, "electron_affinity_eV": 4.47, "ionisation_energy_hse06_eV": 6.04, "electron_affinity_hse06_eV": 4.34, "gap_at_face_eV": 0.86, "filled_surface_states_above_valence_top_eV": 0.26, "empty_surface_states_below_conduction_bottom_eV": 0.14, "tensile_surface_stress_averaged_over_directions_N_per_m": 0.7, "outer_atoms_move_out_from_slab_middle_A": {"S": -0.09, "La": -0.49}}, "ground_state": {"method": "r²SCAN+rVV10", "program": "dft", "energy_above_hull_meV_per_atom": 13, "magnetic_order": "none"}, "notes_on_the_results": {"notes": ["Relaxing forms new Bi–S bonds of 2.85 Å in place of severed ones.", "It moves La atoms by up to 1.4 Å, so the values are of a face that has rearranged, and may no longer end as it was cut.", "The values leave out spin–orbit coupling, which takes the crystal's gap from 1.26 to 1.23 eV, and can move both band edges.", "The remaining notes are on the crystal's structure and ground state.", "Spin–orbit coupling narrows the gap in r²SCAN+rVV10 little, if at all. In our tests on such compounds of Pb, Bi or Po, that gap was typically 20 to 30% narrower than HSE06's, which may itself be too wide."]}, "run_times": {"this_property": ["The learned potential PET-OMat, first guess at the structure, which DFT may not use (60 atoms): 9 s on 4 vCPUs (Intel Xeon).", "The learned potential PET-OMat, screening and relaxations of candidate slabs, 4 runs: from 2.2 min (at most 128 atoms, 1 face) to 18 min (at most 128 atoms, 8 faces) on 16 vCPUs (AMD EPYC), summing to 34 min.", "r²SCAN+rVV10 relaxation in a fixed cell, 6 runs (cell with vacuum): from 56 s (60 atoms, 8 k-points, 6 steps) to 5.2 min (180 atoms, 4 k-points, 7 steps) on 16 vCPUs, summing to 15 min.", "r²SCAN+rVV10 single point, 13 runs: from 14 s (60 atoms, 3 k-points, cell with vacuum) to 3.8 min (180 atoms, 7 k-points, cell with vacuum) on 16 vCPUs, summing to 12 min.", "r²SCAN+rVV10 single point with band energies, 5 runs: from 16 s (60 atoms, 10 k-points, bands at 1 k-point) to 8.0 min (180 atoms, 7 k-points, bands at 15 k-points, cell with vacuum) on 16 vCPUs (AMD EPYC), summing to 15 min.", "HSE06 single point (60 atoms, 6 k-points): 83 s on 32 vCPUs (AMD EPYC).", "HSE06 single point, 3 runs (cell with vacuum): from 61 s (60 atoms, 3 k-points) to 15 min (120 atoms, 4 k-points) on 16 vCPUs (AMD EPYC), summing to 19 min.", "Together these used 26 vCPU-hours.", "These runs were for 3 cuts of its faces together."]}}